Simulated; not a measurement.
{"formula": "AgSeO4", "space_group": "P-1", "property": "band gap and magnetic moments under pressure", "method": {"name": "r²SCAN, from cells of slightly less and more volume with the shape and atoms relaxed, at 0 K", "program": "dft", "known_error": "In our tests of r²SCAN on nine mostly stiff crystals without moments, the gap's dE/d ln V was on average 1.0 eV from the measured one and its dE/dP 7 meV per GPa, though a soft crystal's error per GPa can be many times that, and those tests say nothing of a magnet's slopes."}, "notes": ["The remaining notes are on the crystal's structure and ground state.", "r²SCAN can choose the wrong magnetic order, or give one to a crystal that really has none."], "caution": "Some of these results are doubtful; see the notes after them.", "values": {"gap_slope_with_pressure_meV_per_GPa": 0.3, "gap_slope_with_log_volume_eV": -0.01, "least_direct_gap_slope_with_log_volume_eV": -0.12, "log_moment_slope_with_log_volume": -0.04, "hydrostatic_bulk_modulus_GPa": 22.7}, "structure": {"cell": {"a": 4.879, "b": 4.984, "c": 8.194, "alpha": 74.89, "beta": 84.92, "gamma": 72.32}, "sites": [["Ag", "1a", 0, 0, 0], ["Ag", "1f", 0.5, 0, 0.5], ["Se", "2i", 0.0767, 0.6049, 0.7375], ["O", "2i", 0.1058, 0.2561, 0.7619], ["O", "2i", 0.2216, 0.6353, 0.9046], ["O", "2i", 0.2624, 0.1909, 0.2704], ["O", "2i", 0.2524, 0.6929, 0.5603]], "relaxed_in": "r²SCAN", "starting_structure": "a calculated one from the Open Quantum Materials Database"}, "ground_state": {"method": "r²SCAN", "program": "dft", "energy_above_hull_meV_per_atom": 28, "band_gap_eV": 0.7, "magnetic_order": "antiferromagnetic"}, "notes_on_the_results": {"notes": ["With 2% less and more volume (steps of 0.02 in ln V), and the shape and atoms relaxed, in the same magnetic order, the pressure changes by +0.48 and −0.43 GPa, which is a bulk modulus of 22.7 GPa. Each 1% of volume changes a by 0.43%, b by 0.37% and c by 0.13%, and the angles too.", "The r²SCAN gap changes by 0 meV when squeezed and by −1 meV when stretched, so dE/d ln V is −0.01 eV and dE/dP is 0.3 meV per GPa.", "The least direct gap changes by +2 meV when squeezed and by −3 meV when stretched, so its dE/d ln V is −0.12 eV and its dE/dP is 5.5 meV per GPa.", "The integral of the spin density's size, which is 0.16 μB per atom, changes by +0.07% when squeezed and by −0.10% when stretched, so d ln m/d ln V is −0.04.", "A slope of under 1 eV in the volume is within the method's error, so even its sign is unsure.", "The remaining notes are on the crystal's structure and ground state.", "Another structure of this formula, one built by analogy with a form of CuSeO₄, in space group Pnma, lies 8 meV per atom below the crystal.", "Without a U, the gap in r²SCAN of a compound with moments on an open d shell can be several times too narrow."]}, "run_times": {"this_property": ["r²SCAN relaxation in a fixed cell, 11 runs (24 atoms, 112 k-points, spin-polarised): from 25 s (2 steps) to 1.8 min (3 steps) on 16 vCPUs, summing to 9.6 min.", "r²SCAN single point with band energies, 3 runs (24 atoms, 112 k-points, spin-polarised): from 28 s (bands at 81 k-points) to 29 s (bands at 80 k-points) on 16 vCPUs (AMD EPYC), summing to 86 s.", "Together these used 2.9 vCPU-hours."]}}